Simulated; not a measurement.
{"formula": "Ba2CdThS5", "space_group": "Cmc2_1", "property": "electric field gradients and quadrupole couplings", "method": {"name": "r²SCAN+rVV10", "program": "dft", "known_error": "In our tests on 74 crystals, 83 quadrupole couplings of various elements lay typically 10% from the measured ones, and within 25% four times in five, though small ones can be far off."}, "notes": ["The gradients are for atoms at rest. Vzz is the tensor's principal value of largest size. A coupling is the size of eQVzz/h, for the isotope's tabulated quadrupole moment Q (Stone, IAEA, INDC(NDS)-0833, 2021). A site's number counts its element's sites in the structure's order.", "Spin–orbit coupling is left out, which can move the gradients at and beside Th. In our tests it moved some heavy elements' by next to nothing, and Bi's in Bi₂Se₃ by over half.", "We haven't compared a gradient at Th with measurement, so the known error doesn't cover it.", "The remaining notes are on the crystal's structure and ground state.", "The gap in r²SCAN+rVV10 is typically 20 to 30% too narrow, by our tests."], "caution": "Some of these results are doubtful; see the notes after them.", "structure": {"cell": {"a": 4.235, "b": 17.837, "c": 12.951}, "sites": [["Ba", "4a", 0, 0.1084, 0], ["Ba", "4a", 0, 0.1265, 0.3842], ["Cd", "4a", 0, 0.4804, 0.2265], ["Th", "4a", 0, 0.2084, 0.6811], ["S", "4a", 0, 0.0548, 0.6327], ["S", "4a", 0, 0.2866, 0.0392], ["S", "4a", 0, 0.3061, 0.3218], ["S", "4a", 0, 0.3622, 0.6879], ["S", "4a", 0, 0.4972, 0.9141]], "relaxed_in": "r²SCAN+rVV10", "starting_structure": "a calculated one from the Alexandria database"}, "values": {"sites": {"Ba1": {"Vzz_1e21_V_per_m2": -8.1, "asymmetry": 0.74, "isotope": "137Ba", "quadrupole_coupling_size_MHz": 46.2, "highest_NQR_line_MHz": 25.1}, "Ba2": {"Vzz_1e21_V_per_m2": 6.18, "asymmetry": 0.56, "isotope": "137Ba", "quadrupole_coupling_size_MHz": 35.3, "highest_NQR_line_MHz": 18.5}, "Cd": {"Vzz_1e21_V_per_m2": 15.1, "asymmetry": 0.43}, "Th": {"Vzz_1e21_V_per_m2": 15.9, "asymmetry": 0.57, "isotope": "229Th", "quadrupole_coupling_size_MHz": 1199, "highest_NQR_line_MHz": 341}, "S1": {"Vzz_1e21_V_per_m2": -5.7, "asymmetry": 0.82, "Vzz_axis": "at 87° to its shortest bond (to Cd)", "isotope": "33S", "quadrupole_coupling_size_MHz": 9.57, "highest_NQR_line_MHz": 5.29}, "S2": {"Vzz_1e21_V_per_m2": -1.21, "asymmetry": 0.81, "Vzz_axis": "at 76° to its shortest bond (to Th)", "isotope": "33S", "quadrupole_coupling_size_MHz": 2.02, "highest_NQR_line_MHz": 1.12}, "S3": {"Vzz_1e21_V_per_m2": -0.58, "asymmetry": 0.45, "Vzz_axis": "at 49° to its shortest bond (to Th)", "isotope": "33S", "quadrupole_coupling_size_MHz": 0.977, "highest_NQR_line_MHz": 0.505}, "S4": {"Vzz_1e21_V_per_m2": -1.35, "asymmetry": 0.21, "Vzz_axis": "along a", "isotope": "33S", "quadrupole_coupling_size_MHz": 2.26, "highest_NQR_line_MHz": 1.14}, "S5": {"Vzz_1e21_V_per_m2": 7.83, "asymmetry": 0.03, "Vzz_axis": "towards a neighbouring Cd", "isotope": "33S", "quadrupole_coupling_size_MHz": 13.1, "highest_NQR_line_MHz": 6.57}}}, "ground_state": {"method": "r²SCAN+rVV10", "program": "dft", "energy_above_hull_meV_per_atom": 23, "magnetic_order": "none"}, "notes_on_the_results": {"notes": ["By Löwdin's projections, S1's p orbital along the axis of Vzz holds 1.65 electrons, and the two across it 1.63 each on average; S4's p orbital along the axis of Vzz holds 1.63 electrons, and the two across it 1.60 each on average; S5's p orbital along the axis of Vzz holds 1.58 electrons, and the two across it 1.66 each on average. These counts move charge from anions to cations, so they compare only between sites with like neighbours, and to about 0.03 electron. In our tests an imbalance of under 0.2 electron followed the gradient poorly.", "Where the asymmetry is near 1, Vzz's sign and axis say little.", "The remaining notes are on the crystal's structure and ground state.", "The crystal's relaxation moved far from the starting structure."]}, "run_times": {"this_property": ["r²SCAN+rVV10 single point with electric field gradients (18 atoms, 96 k-points): 24 s on 16 vCPUs (Intel Xeon).", "r²SCAN+rVV10 single point (18 atoms, 96 k-points): 25 s on 16 vCPUs (Intel Xeon).", "Together these used 13 vCPU-minutes."]}}